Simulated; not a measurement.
{"material": "P-6m2 TaN(11-20) on P6₃/mmc V₂AlC(0001)", "family": "joints between two conductors", "design": {"substrate": "V2AlC", "film": "TaN P-6m2", "fit": 1}, "method": "One abrupt interface between two stoichiometric slabs in vacuum, at 0 K, with the film strained to the substrate. Each crystal was relaxed beforehand in r²SCAN+rVV10 in VASP. The learned potential PET-MAD ranked its faces and endings, and with D3 chose the arrangement, and but for a ferromagnet set the film's thinning and inner displacements and each slab's far face, which DFT holds as they are. r²SCAN+rVV10 in our DFT code (PAW, 480 eV, dipole correction) relaxed up to 6 Å on each side of the interface, and the same atoms of each slab alone, for up to three pairs of endings. The values are those of the pair with the highest work of separation less what its two cuts cost in the potential.", "check_against_measurements": {"summary": "The works were compared with published values for 30 pairs. The 6 pairs of solid elements, whose values rest on estimated surface energies, were 0.27 J/m² off (root mean square), but the 24 of a metal on a carbide, nitride or boride, mostly measured as liquid drops and then raised by 28% (the median by which the solid metals' calculated surface energies exceed their liquids' measured surface tensions), were 1.3 J/m² too high on average, and their differences hardly beat predicting none (1.15 against 1.26 J/m²). The work functions of 41 faces, nearly all of elements, were 0.31 eV off, and 0.11 eV too low on average. Works between other compounds, and the distance, are unchecked. About a fifth of the library was added after this comparison: most of its magnets, ordered alloys and semimetals, every crystal of over 24 atoms, and those with Pr, Nd or a noble gas.", "properties": {"work of separation": {"bar": "missed, with an error in a change of 1.18 J/m², against a bar of 0.45 and 1.44 for predicting no change", "least_change_taken_as_resolved": "1.45 J/m²"}, "contact potential": {"bar": "missed, with an error in a change of 0.41 eV, against a bar of 0.30 and 0.82 for predicting no change", "least_change_taken_as_resolved": "0.45 eV"}}}, "warnings": ["Nothing tests whether the two crystals would react, or whether this interface could be grown. Other faces, endings or oxygen contents can give very different values."], "substrate": {"formula": "V2AlC", "space_group": "P6_3/mmc", "lattice_lengths_A": [2.88, 2.88, 13.097], "face": "(0001)", "cells_in_the_ending": 1, "outer_planes_before_relaxing": "V, C at 1.1 Å, V at 2.3 Å", "bare_work_function_eV": 4.9}, "film": {"formula": "TaN", "space_group": "P-6m2", "lattice_lengths_A": [2.931, 2.931, 2.881], "face": "(11-20)", "cells_in_the_ending": 1, "outer_planes_before_relaxing": "TaN, TaN at 1.5 Å, TaN at 2.9 Å", "bare_work_function_eV": 4.63}, "fit": "1 cell of TaN(11-20) on 2 of V₂AlC(0001), with [0001] along [11-20], in 14.4 Å² and 32 atoms; the film is strained by +0.0% and −1.7% in the plane and +0.7% along its normal", "values": {"work_of_separation_J_per_m2": 4.9, "shortest_distance_across_A": 2.1, "contact_potential_eV": -0.28}, "standard_errors": {}, "definitions": {"work_of_separation_J_per_m2": "The energy to part the interface into two relaxed slabs, with the film still strained.", "shortest_distance_across_A": "The shortest distance between an atom of the substrate and one of the film.", "contact_potential_eV": "The film's work function less the substrate's, on the bare faces that join."}, "search": ["the learned potential PET-MAD, with D3's dispersion, relaxed 32 placings of 2 pairs of endings, and has a work of separation of 5.50 J/m² for this one", "V₂AlC ends, before relaxing and in one cell of its face, in V, C at 1.1 Å, V at 2.3 Å", "TaN ends, before relaxing and in one cell of its face, in TaN, TaN at 1.5 Å, TaN at 2.9 Å"], "other_endings": [], "bonding": "shortest distance across 2.10 Å (N–V, the film's atom first); contacts within 1.17 times their covalent radii and 0.7 Å of both atoms' shortest: N–V 7.0 per nm² at 2.10 Å, Ta–V 7.0 per nm² at 2.55 Å", "structure": {"cell_A": [[2.88, 0.0, 0.0], [0.0, 4.988, 0.0], [0.0, 0.0, 38.4]], "symbols": "Al V C V Al V C V Al V C V Al V C V Ta N Ta N Ta N Ta N Ta N Ta N Ta N Ta N", "substrate_atoms": 16, "positions_from_the_learned_potential_A": [[0.0, 1.67, 7.56], [1.44, 0.83, 9.76], [0.0, 0.0, 10.89], [0.0, 1.67, 12.02], [1.44, 0.83, 14.17], [0.0, 1.64, 16.32], [0.0, 0.01, 17.48], [1.44, 0.82, 18.61], [1.44, 4.16, 7.56], [0.0, 3.33, 9.76], [1.44, 2.5, 10.89], [1.44, 4.16, 12.02], [2.88, 3.33, 14.17], [1.44, 4.17, 16.32], [1.44, 2.48, 17.42], [0.0, 3.3, 18.5], [2.88, 4.58, 30.84], [1.44, 3.1, 30.79], [2.88, 2.21, 29.49], [1.44, 0.53, 29.47], [2.88, 4.69, 27.98], [1.44, 3.03, 27.96], [2.88, 2.2, 26.52], [1.44, 0.54, 26.51], [2.88, 4.7, 25.03], [1.44, 3.04, 25.05], [2.88, 2.2, 23.6], [1.44, 0.53, 23.58], [2.88, 4.69, 22.05], [1.44, 3.03, 22.12], [0.0, 2.11, 20.75], [1.44, 0.61, 20.7]], "relaxed_positions_A": [[0.0, 1.67, 7.56], [1.44, 0.83, 9.76], [0.0, 0.0, 10.89], [0.0, 1.67, 12.02], [1.44, 0.83, 14.17], [0.0, 1.66, 16.31], [0.0, 0.02, 17.47], [1.44, 0.83, 18.6], [1.44, 4.16, 7.56], [0.0, 3.33, 9.76], [1.44, 2.5, 10.89], [1.44, 4.16, 12.02], [2.88, 3.33, 14.17], [1.44, 4.17, 16.31], [1.44, 2.49, 17.44], [-0.0, 3.32, 18.54], [2.88, 4.47, 30.86], [1.44, 3.0, 30.81], [2.88, 2.11, 29.51], [1.44, 0.43, 29.49], [2.88, 4.59, 28.0], [1.44, 2.93, 27.98], [2.88, 2.1, 26.54], [1.44, 0.44, 26.53], [2.88, 4.6, 25.04], [1.44, 2.93, 25.06], [2.88, 2.1, 23.61], [1.44, 0.43, 23.57], [2.88, 4.6, 22.03], [1.44, 2.95, 22.14], [0.0, 2.05, 20.74], [1.44, 0.54, 20.68]], "largest_force_eV_per_A": 0.048}, "run_times": ["structure search with the learned potential PET-MAD and D3 (32 atoms): 84 s on 16 vCPUs (AMD EPYC).", "r²SCAN+rVV10 relaxation of a slab in our DFT code, 3 runs (16 to 32 atoms): 20 to 165 s each on 16 vCPUs (AMD EPYC, Intel Xeon).", "r²SCAN+rVV10 single point of a slab in our DFT code, 3 runs (16 to 32 atoms): 10 to 61 s each on 16 vCPUs (AMD EPYC)."]}